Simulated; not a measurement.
{"formula": "KMnF3", "space_group": "Pm-3m", "property": "magnetic ground state among collinear orders", "method": {"name": "r²SCAN+U (U = 1.7 eV on Mn)", "program": "dft", "known_error": "On oxides and halides with a U in our tests, it told rightly whether a magnet has a net moment or is an antiferromagnet in 158 of 184, missed measured ordered moments by 0.3 μB on average, and gave an order to 10 of 11 that really have none. Its competing phases and elements may have used one too. Put on one zero, their energies agreed within 0.13 meV per atom in nine of ten, but about one magnetic run in fifty ended in another state."}, "notes": ["The moments are spins alone, and a site's is that within a sphere whose radius is about 0.4 of its atom's shortest bond.", "In our tests on five chlorides and bromides, the gap in r²SCAN with a U was up to 1.5 eV too narrow. We have tested no fluoride, whose gap may be several eV too narrow."], "caution": "Some of these results are doubtful; see the notes after them.", "values": {"magnetic_order": "antiferromagnetic", "kind_of_order_is_decided_in_this_method": true, "net_moment_μB_per_formula_unit": 0.0, "site_moments_μB": {"Mn": [4.23, -4.23]}, "list_of_orders": [{"order": "the ground state's order (spins opposed in all of the Mn–Mn pairs at 4.20 Å)", "energy_meV_per_magnetic_atom": -33}, {"order": "spins opposed in 2/3 of the Mn–Mn pairs at 4.20 Å", "energy_meV_per_magnetic_atom": -23}, {"order": "spins opposed in 1/3 of the Mn–Mn pairs at 4.20 Å", "energy_meV_per_magnetic_atom": -11.9}, {"order": "parallel spins", "energy_meV_per_magnetic_atom": 0}]}, "structure": {"cell": {"a": 4.197}, "sites": [["K", "1a", 0, 0, 0], ["Mn", "1b", 0.5, 0.5, 0.5], ["F", "3c", 0, 0.5, 0.5]], "relaxed_in": "r²SCAN+U (U = 1.7 eV on Mn)", "starting_structure": "a measured one from the Crystallography Open Database"}, "ground_state": {"method": "r²SCAN+U", "program": "dft", "energy_above_hull_meV_per_atom": 0}, "notes_on_the_results": {"notes": ["By their coarse meshes of k-points, the list's energies can be several meV off.", "Spins are opposed in all of the Mn–Mn pairs at 4.20 Å and in none at 5.93 Å. The spins form alternating (111) layers, 2.4 Å apart. The pairs that F bridges at over 140° are Mn–F–Mn at 4.20 Å (180°), all opposed.", "This is the lowest state found from four collinear starts. The list's distances and energies, per Mn, are from rougher runs with fewer k-points, on the structure relaxed from parallel spins. With the full k-points, and relaxed only where that promised a gain, this state lies 33 meV per Mn below parallel spins. Relaxing this order promised next to no gain, so its structure is the one to which the parallel start relaxed."]}}